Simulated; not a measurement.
{"formula": "CsAg3Se2", "space_group": "C2/m", "property": "orbital make-up of the electronic states", "method": {"name": "r²SCAN+rVV10, with Löwdin's projections of the states", "program": "our DFT code", "known_error": "In our tests on 61 crystals, our DFT code and VASP agreed within 0.05 eV on a centre and 1 point on a share nine times in ten, but another choice of orbitals often changes a share by 10 to 60% of itself, and typically moves a centre by 0.1 eV, or by 0.3 for an early metal's d and 0.7 for a metal's p."}, "notes": ["Our DFT code projects the states on free atoms' orbitals, made orthogonal by Löwdin's method, and our own script averages over energy, so counts and shares are approximate.", "A shell's centre is the mean energy of the middle 80% of its filled states, over all its element's atoms, and its marks are the means around their 10% and 90% points. Its count includes its share of the bonds, so a formally empty shell has one too.", "Energies are from the valence-band top, and states are counted down to −12 eV, or −17 for Cs 5p and Se 4p. A shell may have gaps between its marks, so its centre is a mean and needn't be a level. Weight in a distant band can pull a mark far out, and the centre too.", "The shares of the highest filled and the lowest empty state are means over any states that are degenerate with them. Those within 0.3 eV can differ, since a flatter band nearby can outweigh that state.", "The empty d shell of Cs isn't projected on, so the other atoms' shares take in part of that weight.", "These states are calculated without spin–orbit coupling, which would split Cs 5p and Se 4p.", "The remaining notes are on the crystal's structure and ground state.", "r²SCAN+rVV10 puts Cu's and Ag's filled d levels too high, so such a compound's gap is typically 0.6 to 1.1 eV too narrow, and can close."], "caution": "Some of these results are doubtful; see the notes after them.", "values": {"filled_shells": {"Cs 5p": {"electrons_per_atom": 6.0, "centre_eV": -8.78, "lower_mark_eV": -9.0, "upper_mark_eV": -8.4}, "Ag 4d": {"electrons_per_atom": 9.8, "centre_eV": -4.01, "lower_mark_eV": -5.2, "upper_mark_eV": -2.4}, "Se 4p": {"electrons_per_atom": 5.0, "centre_eV": -2.57, "lower_mark_eV": -5.2, "upper_mark_eV": -0.6}}, "shares_within_0.3_eV_of_the_valence_band_top_percent": {"Se 4p": 72, "Ag 4d": 25, "the rest": 3}, "shares_within_0.3_eV_of_the_conduction_band_bottom_percent": {"Se 4p": 35, "Ag 4d": 6, "the rest": 60}, "shares_of_the_highest_filled_state_percent": {"Se 4p": 76, "Ag 4d": 23, "the rest": 1}, "shares_of_the_lowest_empty_state_percent": {"Se 4p": 26, "Ag 4d": 6, "the rest": 68}}, "structure": {"cell": {"a": 16.583, "b": 4.377, "c": 9.137, "beta": 112.23}, "sites": [["Cs", "4i", 0.138, 0, 0.0459], ["Ag", "4i", 0.0573, 0, 0.4051], ["Ag", "4i", 0.3112, 0, 0.5573], ["Ag", "4i", 0.4128, 0, 0.3638], ["Se", "4i", 0.1948, 0, 0.6879], ["Se", "4i", 0.4767, 0, 0.776]], "relaxed_in": "r²SCAN+rVV10", "starting_structure": "a measured one from the Crystallography Open Database"}, "ground_state": {"method": "r²SCAN+rVV10", "program": "our DFT code", "energy_above_hull_meV_per_atom": 0, "magnetic_order": "none"}, "notes_on_the_results": {"notes": ["The highest energy at which Cs 5p holds most of the states is −8.48 eV, and the next band begins 2.80 eV above that.", "The rest of the states lies in shells that aren't named, such as most elements' outer s, or in no orbital, as between the atoms. At the conduction-band bottom it is so large that the named shells are a poor description. Most metals' empty p shells aren't projected on, so their neighbours' counts and shares take in part of that weight."]}, "run_times": {"this_property": ["Our DFT code, r²SCAN+rVV10 single point with density of states (12 atoms, 196 k-points, 1,183-point k-mesh for the density of states): 59 s on 16 vCPUs (AMD EPYC)."]}}